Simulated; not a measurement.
{"formula": "Sr2I3Cl", "space_group": "C2/m", "property": "relaxed structure and formation energy", "method": {"name": "r²SCAN+rVV10", "program": "our DFT code"}, "notes": ["A learned potential took the relaxation's first steps, and DFT finished it. No distortion of lower symmetry was looked for, except any that an order of spins or orbitals brings, so the crystal may be unstable against one.", "The values with spin–orbit coupling rest on a further run, with no atom moved. All the others leave it out. In our tests on six compounds, our DFT code and VASP differed by 0.01 eV per atom on average in the coupling's effect on the formation energy.", "The hull is built from a list of measured and predicted phases of these elements, in the same method. Most of those were relaxed by a learned potential and then loosely by DFT, which in a few left the potential's cell as it was.", "A label such as Sr1 counts that element's sites, in the structure's order.", "The formation energy is relative to fcc Sr (ferromagnetic in r²SCAN+rVV10, unlike the real metal; the moments lower that metal by about 8 meV per Sr atom), solid I₂ and Cl₂ molecules.", "Our list of phases has no other structure of this formula, so none was compared.", "The gap of a halide in r²SCAN+rVV10 is typically 25 to 35% too narrow, by our tests.", "With spin–orbit coupling a gap in r²SCAN+rVV10 is usually too narrow, so it needn't be nearer the real one than the gap without."], "structure": {"cell": {"a": 18.165, "b": 4.794, "c": 12.17, "beta": 115.81}, "sites": [["Sr", "4i", 0.1072, 0, 0.4308], ["Sr", "4i", 0.3579, 0, 0.1771], ["I", "4i", 0.1556, 0, 0.0149], ["I", "4i", 0.278, 0, 0.3835], ["I", "4i", 0.4467, 0, 0.7714], ["Cl", "4i", 0.0722, 0, 0.6526]], "relaxed_in": "r²SCAN+rVV10", "before_relaxation": {"source": "a calculated one from the Alexandria database", "space_group": "C2/m", "cell": {"a": 18.571, "b": 4.919, "c": 12.537, "beta": 116.69}, "sites": [["Sr", "4i", 0.1075, 0, 0.4361], ["Sr", "4i", 0.3565, 0, 0.18], ["I", "4i", 0.1571, 0, 0.0063], ["I", "4i", 0.2769, 0, 0.3834], ["I", "4i", 0.4488, 0, 0.7593], ["Cl", "4i", 0.0737, 0, 0.6516]]}}, "values": {"formation_energy_eV_per_atom": -2.18, "energy_above_hull_meV_per_atom": 28, "cohesive_energy_eV_per_atom": 3.77, "band_gap_eV": 4.07, "gap_is_direct": false, "least_direct_gap_eV": 4.12, "density_g_per_cm3": 4.12, "volume_Å3_per_atom": 39.75, "magnetic_order": "none", "formation_energy_with_spin_orbit_eV_per_atom": -2.166, "band_gap_with_spin_orbit_eV": 3.85, "least_direct_gap_with_spin_orbit_eV": 3.89, "dimensions_of_bonding": 3, "is_polar": false, "nearest_neighbours_Å": {"Sr–Cl": 2.96, "Sr–I": 3.26}, "neighbours": {"Sr1": "2 Cl at 2.96 and 3.03 Å and 5 I (2 at 3.26, 2 at 3.33 and 1 at 3.39 Å)", "Sr2": "2 Cl at 3.06 Å and 5 I at 3.28 to 3.40 Å", "I1": "3 Sr (2 at 3.28 and 1 at 3.33 Å)", "I2": "4 Sr (2 at 3.33, 1 at 3.39 and 1 at 3.40 Å)", "I3": "3 Sr (2 at 3.26 and 1 at 3.32 Å)", "Cl": "4 Sr (1 at 2.96, 1 at 3.03 and 2 at 3.06 Å)"}, "lowest_mixture_of_other_formulas": [{"formula": "SrI2", "space_group": "Pnma", "share_of_atoms": 0.5, "formation_energy_eV_per_atom": -1.944, "structure_is_from": "the Materials Project"}, {"formula": "SrICl", "space_group": "Pnma", "share_of_atoms": 0.5, "formation_energy_eV_per_atom": -2.472, "structure_is_from": "the Materials Project"}], "energy_above_that_mixture_meV_per_atom": 28}, "notes_on_the_results": {"notes": ["Through its 5 I and 2 Cl, Sr1 shares edges with 9 Sr, and a corner with 1 Sr. Through its 5 I and 2 Cl, Sr2 shares edges with 8 Sr, and a corner with 1 Sr.", "No moments survive from a start with parallel spins.", "The band gap is indirect, from Γ to the zone-boundary point k = (1, 0, 0). The least direct gap lies at Γ. Here k is in the reciprocal axes of the conventional cell."], "on_the_method": {"known_error": "On compounds with a large volume per atom in our tests, it missed measured formation enthalpies by 0.06 eV per atom and volumes by 1.7% on average. Its competing phases and elements may have used any of our builds. Put on one zero, their energies agreed within 0.13 meV per atom in nine of ten, but about one magnetic run in fifty ended in another state."}}, "run_times": {"relaxation_and_ground_state": ["The learned potential PET-MAD, first guess at the structure, which DFT may not use (12 atoms): 12 s on 4 vCPUs (AMD EPYC).", "Our DFT code, r²SCAN+rVV10 single point, 2 runs (12 atoms): 8 s (16 k-points) and 16 s (24 k-points, spin-polarised) on 4 vCPUs (AMD EPYC).", "Our DFT code, r²SCAN+rVV10 relaxation, 2 runs (12 atoms): 11 s (96 k-points, 2 steps) and 15 s (24 k-points, 7 steps) on 16 vCPUs (AMD EPYC).", "Our DFT code, r²SCAN+rVV10 single point with band energies, 2 runs (12 atoms, 24 k-points): 8 s (bands at 32 k-points) and 12 s (bands at 61 k-points) on 16 vCPUs (AMD EPYC).", "Our DFT code, r²SCAN+rVV10 single point with band energies, 2 runs (12 atoms, 24 k-points, bands at 11 k-points): 14 s each on 4 vCPUs (AMD EPYC).", "Our DFT code, r²SCAN+rVV10+SOC single point with band energies, 2 runs (12 atoms, 16 k-points): 13 s (bands at 9 k-points) and 17 s (with a search for the band edges over many further k-points) on 16 vCPUs (AMD EPYC).", "Together these used 25 vCPU-minutes."]}}